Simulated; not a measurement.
{"formula": "SrMg4In4", "space_group": "P4_2/nmc", "property": "electric field gradients and quadrupole couplings", "method": {"name": "r²SCAN", "program": "dft", "known_error": "In our tests on 74 crystals, 83 quadrupole couplings of various elements lay typically 10% from the measured ones, and within 25% four times in five, though small ones can be far off."}, "notes": ["The gradients are for atoms at rest. Vzz is the tensor's principal value of largest size. A coupling is the size of eQVzz/h, for the isotope's tabulated quadrupole moment Q (Stone, IAEA, INDC(NDS)-0833, 2021).", "Spin–orbit coupling is left out, which can move the gradients at and beside In. In our tests it moved some heavy elements' by next to nothing, and Bi's in Bi₂Se₃ by over half."], "caution": "Some of these results are doubtful; see the notes after them.", "values": {"sites": {"Sr": {"Vzz_1e21_V_per_m2": -2.54, "asymmetry": 0.0, "isotope": "87Sr", "quadrupole_coupling_size_MHz": 18.7, "highest_NQR_line_MHz": 3.12}, "Mg": {"Vzz_1e21_V_per_m2": 0.61, "asymmetry": 0.47, "isotope": "25Mg", "quadrupole_coupling_size_MHz": 2.95, "highest_NQR_line_MHz": 0.85}, "In": {"Vzz_1e21_V_per_m2": -11.0, "asymmetry": 0.77, "Vzz_axis": "at 21° to its shortest bond (to Mg)", "isotope": "115In", "quadrupole_coupling_size_MHz": 205, "highest_NQR_line_MHz": 32.5}}}, "structure": {"origin_choice": 2, "cell": {"a": 6.976, "c": 9.858}, "sites": [["Sr", "2a", 0.75, 0.25, 0.75], ["Mg", "8g", 0.25, 0.0173, 0.6581], ["In", "8g", 0.25, 0.0369, 0.9531]], "relaxed_in": "r²SCAN", "starting_structure": "a calculated one from the Alexandria database"}, "ground_state": {"method": "r²SCAN", "program": "dft", "energy_above_hull_meV_per_atom": 90, "magnetic_order": "none"}, "notes_on_the_results": {"notes": ["By Löwdin's projections, In's p orbital along the axis of Vzz holds 1.19 electrons, and the two across it 0.85 each on average. These counts move charge from anions to cations, so they compare only between sites with like neighbours, and to about 0.03 electron. In our tests such counts followed large changes of a gradient, but not always those of about 10%.", "At Sr and Mg, a coarser mesh of k-points may change the gradient by up to a quarter, or by 0.04 × 10²¹ V/m² where it is small."]}, "run_times": {"this_property": ["r²SCAN single point with electric field gradients, 2 runs (18 atoms): 13 s (245 k-points) and 16 s (392 k-points) on 16 vCPUs (Intel Xeon).", "r²SCAN single point (18 atoms, 245 k-points): 18 s on 16 vCPUs (Intel Xeon).", "Together these used 13 vCPU-minutes."]}}